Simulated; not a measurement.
{"formula": "Cu3TiS4", "space_group": "P-43m", "property": "plasma frequency and Fermi velocity", "method": {"name": "r²SCAN", "program": "The DFT code and BoltzTraP2 26.3.1", "known_error": "In our tests on 28 metals, its plasma frequencies missed the measured ones by 13% in the median and were mostly too high, most of all in the magnets Fe and FeSn, at 1.7 and 2.6 times the measured."}, "notes": ["BoltzTraP2 interpolated the bands from 146 irreducible k-points. The sums over the Fermi surface are at 300 K, without spin–orbit coupling. The plasma frequency is Drude's, unscreened. All electrons are taken to have one mean free path λ, which isn't calculated. Correlations that make electrons heavier are left out.", "These are the figures of the magnetic order that is given, and can change much with that order."], "caution": "The crystal's structure or ground state is in some doubt; see the notes after the results.", "structure": {"cell": {"a": 5.279}, "sites": [["Cu", "3c", 0, 0.5, 0.5], ["Ti", "1a", 0, 0, 0], ["S", "4e", 0.2505, 0.2505, 0.2505]], "relaxed_in": "r²SCAN", "starting_structure": "a calculated one from the Alexandria database"}, "values": {"plasma_frequency_eV": 1.48, "rms_fermi_velocity_1e5_m_per_s": 1.29, "resistivity_times_mean_free_path_1e-16_ohm_m2": 32.8, "spin_polarisation_of_current_percent": -47}, "ground_state": {"method": "r²SCAN", "program": "dft", "energy_above_hull_meV_per_atom": 31, "magnetic_order": "ferromagnetic", "kind_of_order_is_decided_in_this_method": false}, "notes_on_the_results": {"notes": ["The mean plasma frequency is 0.76 eV for the majority spin and 1.26 eV for the minority spin, which add in squares. In these sums the two spins have 0.25 and 0.68 states per eV and atom, with root-mean-square velocities of 1.29 and 1.28 × 10⁵ m/s. With one relaxation time, the current's spin polarisation is 47%, in favour of the minority spin.", "The remaining notes are on the crystal's structure and ground state.", "Another structure of this formula, one from Alexandria in space group P-43m too but with its atoms arranged differently, lies 11 meV per atom below the crystal.", "The magnetic order is undecided, since the lowest states are too close to rank with confidence. DFT often gives a metal weak moments that the real one lacks, so this one's may not be real."]}, "run_times": {"this_property": ["r²SCAN single point with band energies (8 atoms, 686 k-points, bands at 28 k-points, spin-polarised): 37 s on 4 vCPUs (Intel Xeon).", "r²SCAN single point with band energies, 4 runs (8 atoms, 686 k-points, spin-polarised): from 17 s (bands at 60 k-points) to 47 s (bands at 320 k-points) on 16 vCPUs (Intel Xeon), summing to 2.1 min.", "BoltzTraP2, band interpolation and Boltzmann transport, 3 runs (8 atoms, 8 bands): from 3 s (28 irreducible k-points) to 4 s (146 irreducible k-points) on 4 vCPUs (AMD EPYC), summing to 11 s.", "Together these used 36 vCPU-minutes."]}}